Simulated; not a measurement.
{"formula": "TiRh", "space_group": "P4/mmm", "property": "relaxed structure and ground state", "method": {"name": "r²SCANh", "program": "dft", "in_general": "The crystal is relaxed with density functional theory in a plane-wave PAW code, using r²SCANh, a hybrid of r²SCAN with a tenth of exact exchange, with spin. DFT starts from a learned potential's guess (PET-MAD or PET-OMat) where that lies near the starting structure, and from the starting structure too where the guess goes far. A few collinear magnetic orders are tried wherever a moment survives, and the relaxation keeps the starting symmetry unless such an order lowers it. All this is at 0 K, for perfectly ordered crystals, without zero-point energy, spin–orbit coupling, a Hubbard U or long-range dispersion forces. Here r²SCAN relaxes each crystal first and searches its magnetic orders. r²SCANh then relaxes it again on a coarser k-mesh, and its energy is corrected to the usual mesh by the change that r²SCAN shows between the two. That leaves an error of about 2 meV per atom in an insulator, and up to 20 in a metal. Where both functionals give a crystal no moments and a gap of over 0.15 eV, and r²SCAN shows that the coarser mesh displaces its structure, that is corrected in the same way.", "caveats": ["In a magnetic alloy or element, r²SCANh has several states of the d orbitals, and one of lower symmetry may lie below this one. In our tests in HSE06 one did in four of eight such metals, by 0.04 to 0.21 eV per atom."]}, "notes": ["In a magnetic alloy or element, r²SCANh has several states of the d orbitals, and one of lower symmetry may lie below this one. In our tests in HSE06 one did in four of eight such metals, by 0.04 to 0.21 eV per atom.", "r²SCANh began from r²SCAN's result, and ran on a coarser k-mesh. Its energy is corrected to the usual mesh by the change that r²SCAN shows between the two, which in a metal leaves it uncertain by 5 to 20 meV per atom."], "structure": {"cell": {"a": 2.945, "c": 6.818}, "sites": [["Ti", "1a", 0, 0, 0], ["Ti", "1b", 0, 0, 0.5], ["Rh", "2h", 0.5, 0.5, 0.2709]], "relaxed_in": "r²SCANh", "starting_structure": "a calculated one from the Materials Project", "before_relaxation": {"space_group": "P4/mmm", "cell": {"a": 2.941, "c": 3.411}, "sites": [["Ti", "1a", 0, 0, 0], ["Rh", "1d", 0.5, 0.5, 0.5]]}}, "values": {"volume_Å3_per_atom": 14.78, "density_g_per_cm3": 8.47, "formation_energy_eV_per_atom": -0.873, "band_gap_eV": 0.0, "magnetic_order": "ferromagnetic", "net_spin_moment_μB_per_formula_unit": 0.59, "largest_atomic_spin_moment_μB": 0.81}, "notes_on_the_results": {"notes": ["Relaxed TiRh: space group P4/mmm, 4 atoms in the primitive cell, 14.78 Å³ per atom, 8.47 g/cm³", "The crystal began in space group P4/mmm with 2 atoms in the primitive cell, and lost some of that symmetry.", "Neighbours: Ti1 has 8 Rh at 2.78 Å and 6 Ti (4 at 2.94 and 2 at 3.41 Å). Ti2 has 8 Rh at 2.60 Å and 6 Ti (4 at 2.94 and 2 at 3.41 Å). Rh has 8 Ti (4 at 2.60 and 4 at 2.78 Å) and 5 Rh (4 at 2.94 and 1 at 3.12 Å).", "Formation energy: −0.873 eV per atom, from ω-Ti (space group P6/mmm, ferrimagnetic in the lowest state that our search found in r²SCANh, unlike the real metal; r²SCANh puts this form 41 meV per atom lower than hcp Ti) and fcc Rh (space group Fm-3m).", "Magnetism: undecided, since the lowest states are too close to rank with confidence. The results here are for one of them, which is ferromagnetic, with a net moment of 0.59 μB per formula unit (μ₀M = 0.231 T). That doubt is from r²SCAN's search. The moments within atomic spheres, whose radii are about 0.4 of each atom's shortest bond and so grow with it, are Ti1 0.81, Ti2 0.13 μB. This order is the lowest that a search in r²SCAN found from seven collinear starts. In r²SCAN itself, the best order with opposed spins lies 2.3 meV per Ti below the state without moments.", "r²SCAN had relaxed the crystal to 14.72 Å³ per atom.", "Band gap (r²SCANh): none, so it is a metal."]}, "run_times": {"this_calculation": ["r²SCAN single point, 15 runs: from 3 s (2 atoms, 288 k-points, spin-polarised) to 19 s (4 atoms, 3,584 k-points, spin-polarised) on 4 vCPUs, summing to 2.1 min.", "r²SCAN relaxation, 3 runs (5 steps): from 8 s (2 atoms, 2,880 k-points) to 33 s (4 atoms, 3,388 k-points, spin-polarised) on 4 vCPUs, summing to 54 s.", "r²SCAN relaxation, 2 runs (2 atoms, 6,776 k-points, spin-polarised, 4 steps): 9 to 13 s each on 16 vCPUs (Intel Xeon).", "r²SCANh single point, 2 runs: 55 s (2 atoms, 2,028 k-points) and 5.4 min (4 atoms, 1,014 k-points, spin-polarised) on 16 vCPUs.", "r²SCANh relaxation, 2 runs: 3.1 min (2 atoms, 2,028 k-points, 4 steps) and 44 min (4 atoms, 1,014 k-points, spin-polarised, 12 steps) on 16 vCPUs (AMD EPYC).", "Together these used 15 vCPU-hours."]}}